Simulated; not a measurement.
{"material": "amorphous Sb₃₇Ge₂₇Te₃₆", "family": "selector and phase-change alloys", "design": {"base": "Ge", "second": "Sb", "second_percent": 37, "third": "Te", "third_percent": 36, "fourth": null, "fourth_percent": 0}, "nominal_atomic_percent": {"Ge": 27.0, "Sb": 37.0, "Te": 36.0}, "method": "One cell of this glass, which learned potentials quenched from the melt and DFT then relaxed. One cell's values scatter about the glass's. The melts were cooled under a load, which was chosen to bring six trial glasses near their measured densities. So fast a quench leaves more disorder than a real glass has, and the composition may really crystallise or unmix. VASP then calculated the cells in r²SCAN+rVV10 at one k-point, without spin. A cell counts as relaxed if no force is over 0.15 eV/Å. A learned potential proposes how the ions follow a strain or a field, and directions in which it slides are pinned. That can leave one cell's modulus a fifth too high. The moduli are Voigt's averages, an upper bound. Neighbours are counted within 0.4 Å of the sum of their covalent radii but not across four-membered rings, and their means are over the atoms. The mean bond length averages each kind of bond's median. The formation energy is from the elements' crystals and molecules, whose runs had their own cutoff and k-meshes, with no correction. The electrons' responses are plain r²SCAN's. The spectrum is of independent electrons on a finer mesh, with the empty bands raised by HSE06's shift. Tauc's line is fitted where α is 100,000 to 400,000 per cm. The index is at 1550 nm, from that spectrum alone. The index leaves out the defects' absorption, below the Tauc gap or under 0.25 eV in r²SCAN. A nearly gapless cell's index can be a fifth from the others'.", "check_against_measurements": {"summary": "Against measurements on chalcogenide films and glasses, this method's mean error, and its root-mean-square error in a change, were: density 3% low and 4% (32 cases, and 1 with no value); Young's modulus 14% low and 20% (32 cases); index 7% high and 11% (18 cases); dielectric constant κ 4% high and 24% (8 cases, and 2 with no value); Tauc gap 22% low and 29% (27 cases). Over amorphous materials of all sorts, they were 1% high and 2% for 50 bond lengths, and 1% high and 13% for 53 coordination numbers. Between like materials the Tauc gap did no better than predicting no change. There were too few cases to judge dielectric constant κ. No formation energy or thermal conductivity was compared.", "properties": {"density": {"bar": "met", "least_change_taken_as_resolved": "10%"}, "Young's modulus": {"bar": "missed, with an error in a change of 20%, against a bar of 13% and 44% for predicting no change", "least_change_taken_as_resolved": "22%"}, "refractive index": {"bar": "missed, with an error in a change of 11%, against a bar of 3.5% and 22% for predicting no change", "least_change_taken_as_resolved": "13%"}, "mean bond length": {"bar": "missed, with an error in a change of 2.7% among films, against a bar of 2% and 22% for predicting no change", "least_change_taken_as_resolved": "4%"}, "mean coordination number": {"bar": "missed, with an error in a change of 13% (15% among films), against a bar of 10% and 69% for predicting no change", "least_change_taken_as_resolved": "17%"}}, "failed": {"Tauc gap, between like materials": "an error in a change of 29%, against a bar of 9% and 24% for predicting no change"}}, "doubts": ["Its gap in r²SCAN is under 0.25 eV on the spectrum's finer mesh, and defect levels often inflate such a cell's ε∞, which here is 20.3."], "atoms_in_the_cell": {"Ge": 28, "Sb": 38, "Te": 37}, "density_g_per_cm3": 5.666, "youngs_modulus_gpa": 24.704, "mean_coordination": 2.951, "mean_bond_length_angstrom": 2.744, "formation_energy_ev_per_atom": 0.072, "static_dielectric_constant": 36.64, "refractive_index": 4.977, "tauc_gap_ev": 0.53, "bulk_modulus_gpa": 21.689, "shear_modulus_gpa": 9.428, "electronic_dielectric_constant": 20.327, "hse06_gap_between_levels_at_gamma_ev": 0.495, "failures": [], "structure_from_the_learned_potential": {"cubic_cell_side_angstrom": 14.81, "positions_angstrom": {"Ge": [[2.762, 12.495, 12.695], [14.687, 14.38, 10.902], [0.619, 11.926, 6.697], [1.877, 13.074, 10.465], [6.391, 3.891, 11.471], [7.509, 6.045, 11.696], [4.672, 8.879, 10.238], [11.758, 14.513, 13.744], [8.472, 0.154, 4.77], [12.197, 0.717, 4.718], [9.798, 2.301, 11.567], [13.677, 10.307, 6.12], [4.574, 7.538, 8.058], [6.329, 3.039, 13.734], [3.356, 1.764, 11.541], [12.538, 11.056, 0.505], [9.735, 5.975, 12.732], [8.031, 6.507, 9.3], [10.932, 0.119, 11.403], [14.03, 13.723, 13.181], [6.229, 5.129, 0.258], [10.653, 12.382, 14.429], [10.529, 8.331, 13.074], [9.695, 4.431, 14.626], [5.252, 2.53, 4.367], [13.625, 5.051, 12.469], [0.327, 3.126, 9.438], [0.926, 1.711, 11.315]], "Sb": [[2.803, 0.05, 6.84], [2.341, 0.034, 3.936], [8.744, 2.009, 14.049], [12.595, 14.415, 9.235], [1.185, 9.819, 0.371], [14.576, 7.29, 14.231], [13.968, 8.406, 7.948], [11.378, 1.375, 1.084], [3.877, 4.249, 10.664], [9.809, 11.165, 12.183], [0.032, 3.077, 5.71], [5.904, 7.306, 13.501], [4.128, 14.506, 9.963], [6.336, 13.407, 5.258], [10.46, 5.687, 8.469], [11.828, 7.694, 3.446], [0.873, 5.861, 5.163], [1.647, 12.341, 1.767], [1.403, 10.876, 9.069], [10.92, 10.489, 3.402], [11.295, 8.631, 8.969], [6.703, 8.846, 2.549], [12.097, 8.337, 0.485], [2.396, 8.756, 4.701], [3.351, 9.974, 13.368], [1.542, 14.188, 14.394], [9.534, 3.509, 6.057], [13.702, 12.409, 2.62], [8.175, 8.423, 0.127], [4.24, 1.406, 14.07], [8.043, 9.881, 6.473], [8.322, 12.807, 0.899], [8.141, 11.158, 3.334], [11.237, 4.547, 11.111], [5.303, 8.725, 5.788], [6.589, 6.207, 5.092], [2.522, 3.538, 0.281], [3.028, 8.22, 1.922]], "Te": [[12.743, 11.479, 9.398], [2.605, 11.623, 4.987], [6.137, 5.279, 7.845], [14.505, 2.657, 13.344], [2.304, 2.83, 7.56], [2.069, 8.606, 11.274], [7.349, 10.871, 13.666], [3.031, 5.482, 13.079], [9.302, 6.803, 5.463], [12.602, 8.059, 11.384], [8.722, 13.624, 11.156], [5.65, 0.959, 6.737], [9.846, 0.715, 6.929], [10.316, 13.958, 3.196], [4.759, 10.718, 1.837], [0.18, 5.575, 10.228], [5.218, 13.303, 12.271], [7.946, 2.476, 3.646], [14.252, 9.357, 3.669], [8.374, 5.544, 1.767], [7.777, 2.362, 9.889], [12.128, 4.206, 0.585], [4.177, 10.862, 8.458], [7.707, 12.426, 7.561], [0.649, 6.101, 1.763], [4.932, 0.32, 2.798], [11.246, 11.219, 6.137], [1.928, 2.808, 3.604], [7.686, 9.087, 9.181], [14.56, 14.353, 6.396], [2.219, 6.38, 7.669], [13.823, 0.618, 2.3], [13.832, 11.138, 12.987], [4.486, 4.691, 2.088], [11.714, 3.428, 4.279], [13.087, 6.394, 6.19], [12.858, 2.616, 8.387]]}}, "structure_relaxed_by_dft": {"cubic_cell_side_angstrom": 14.942, "positions_angstrom": {"Ge": [[2.781, 12.615, 12.826], [14.834, 14.508, 10.974], [0.688, 11.985, 6.662], [1.882, 13.155, 10.572], [6.505, 3.881, 11.611], [7.59, 6.073, 11.879], [4.565, 8.99, 10.388], [11.899, 14.668, 13.801], [8.519, 0.089, 4.868], [12.415, 0.374, 4.552], [9.944, 2.348, 11.657], [13.751, 10.418, 6.148], [4.505, 7.608, 8.166], [6.414, 3.028, 13.884], [3.385, 1.74, 11.694], [12.577, 11.226, 0.435], [9.856, 6.014, 12.836], [8.035, 6.628, 9.482], [11.076, 0.136, 11.462], [14.168, 13.848, 13.255], [6.308, 5.135, 0.274], [10.688, 12.587, 14.522], [10.609, 8.402, 13.145], [9.795, 4.451, 14.721], [5.348, 2.611, 4.606], [13.738, 5.12, 12.537], [0.386, 3.157, 9.537], [0.932, 1.732, 11.442]], "Sb": [[2.795, 0.115, 7.01], [2.445, 0.118, 4.057], [8.853, 2.013, 14.126], [12.739, 14.478, 9.302], [1.205, 9.937, 0.439], [14.735, 7.482, 14.355], [13.95, 8.429, 7.949], [11.493, 1.408, 0.979], [3.993, 4.206, 10.79], [9.844, 11.342, 12.285], [14.91, 3.046, 5.824], [6.041, 7.36, 13.683], [4.156, 14.606, 10.103], [6.304, 13.586, 5.459], [10.427, 5.776, 8.581], [11.889, 7.919, 3.34], [0.794, 5.839, 5.251], [1.624, 12.528, 1.772], [1.394, 10.96, 9.146], [10.904, 10.678, 3.303], [11.296, 8.612, 9.054], [6.733, 8.951, 2.565], [12.203, 8.498, 0.427], [2.67, 8.732, 4.715], [3.315, 10.083, 13.478], [1.518, 14.346, 14.513], [9.854, 3.285, 6.133], [13.795, 12.454, 2.588], [8.341, 8.48, 0.198], [4.293, 1.42, 14.227], [8.187, 10.097, 6.715], [8.32, 12.949, 0.853], [8.12, 11.319, 3.328], [11.35, 4.611, 11.172], [5.386, 8.865, 5.936], [6.675, 6.301, 5.292], [2.594, 3.599, 0.239], [3.136, 8.297, 1.865]], "Te": [[12.955, 11.593, 9.318], [2.69, 11.536, 4.883], [6.176, 5.35, 7.982], [14.576, 2.723, 13.427], [2.376, 2.892, 7.618], [1.871, 8.856, 11.395], [7.423, 10.901, 13.794], [3.151, 5.514, 13.151], [9.341, 6.958, 5.666], [12.683, 8.125, 11.428], [8.796, 13.8, 11.232], [5.736, 1.042, 6.903], [9.953, 0.554, 7.013], [10.229, 14.112, 3.102], [4.816, 10.756, 1.664], [0.234, 5.612, 10.329], [5.269, 13.323, 12.358], [8.087, 2.511, 3.891], [14.318, 9.434, 3.687], [8.471, 5.532, 1.759], [7.914, 2.397, 9.986], [12.25, 4.209, 0.569], [4.211, 10.962, 8.614], [7.678, 12.639, 7.803], [0.686, 6.194, 1.682], [5.076, 0.455, 2.949], [11.324, 11.397, 6.02], [1.874, 2.824, 3.627], [7.495, 9.203, 9.35], [14.808, 14.488, 6.426], [2.155, 6.39, 7.739], [13.93, 0.56, 2.223], [13.939, 11.256, 13.12], [4.54, 4.67, 2.104], [12.078, 3.13, 4.332], [13.105, 6.467, 6.142], [13.061, 2.682, 8.433]]}}, "run_times": ["melt and quench on a learned NEP in LAMMPS, and an anneal on PET-MAD-S 1.6, 6 runs (97 to 103 atoms): 793 to 879 s each on 4 vCPUs (AMD EPYC).", "r²SCAN+rVV10 relaxation in VASP, 6 runs (97 to 103 atoms): 616 to 933 s each on 16 vCPUs (AMD EPYC, Intel Xeon).", "r²SCAN response to a field in VASP, with no result, 2 runs: 59 to 64 s each on 16 vCPUs (AMD EPYC).", "r²SCAN+rVV10 elastic constants in VASP, 6 runs (97 to 103 atoms): 690 to 1,100 s each on 16 vCPUs (AMD EPYC, Intel Xeon).", "HSE06 levels in VASP, 4 runs (97 to 103 atoms): 133 to 244 s each on 16 vCPUs (AMD EPYC, Intel Xeon).", "r²SCAN optical spectrum in VASP, 4 runs (97 to 103 atoms): 364 to 557 s each on 16 vCPUs (AMD EPYC).", "r²SCAN response to a field in VASP, 2 runs (97 to 103 atoms): 1,710 to 1,745 s each on 16 vCPUs (Intel Xeon).", "r²SCAN+rVV10 force constants in VASP, 2 runs (97 to 103 atoms): 494 to 683 s each on 16 vCPUs (AMD EPYC)."]}